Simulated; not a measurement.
{"material": "amorphous Sc₀.₆Al₀.₄O₁.₅ on 4H-SiC", "family": "amorphous insulators on GaN and silicon carbide", "design": {"channel": "4H-SiC", "host": "Sc", "guest": "Al", "share": 0.4, "nitrogen": 0}, "what": "one periodic stack of amorphous Sc₀.₆Al₀.₄O₁.₅ and 4H-SiC(0001), with two interfaces", "formula": "Al17Sc25C120H24O75Si120", "method": "Quenched from the melt with the learned potential PET-MAD, and partly relaxed in r²SCAN with the channel's inner planes held. The barriers use this stack's line-up, HSE06 edges for the channel, and dielectric-dependent PBE0 edges for the vibrating glass. The channel is two mirrored halves, whose backs are capped with hydrogen and face each other across a gap.", "check_against_measurements": {"summary": "Barriers for holes were compared with 18 photoemission values from three groups, mostly of simple oxides on GaN. A change of insulator within one group's values was 0.63 eV off, against 1.03 eV for predicting no change, but among the metal oxides alone it was hardly better than predicting no change. Barriers for electrons failed the same check (1.6 eV off, no better than no change), and oxynitrides, the interface's own dipole and the other properties are unchecked.", "properties": {"barrier for holes": {"bar": "missed, with an error in a change of 0.63 eV, where 0.5 was allowed and predicting no change gives 1.03", "least_change_taken_as_resolved": "0.65 eV"}}, "failed": {"barrier for electrons": "an error in a change of 1.63 eV, against a bar of 0.50 and 1.60 for predicting no change"}}, "known_limit": "Against 12 measured cases on GaN and SiC, ten of this method's conduction edges were within about 0.8 eV, as often high as low. MgO's was about 3 eV too low, and that of an oxide of Al and Ti 1.5 eV too high. So a change in the barrier for electrons between insulators was no better than predicting none.", "caveats": ["By our own rule, a cell is partly crystallised if its cations' strongest Bragg peak is over half a perfect crystal's. Glassy ones have 0.15 to 0.4 of it, and some lie between.", "The hybrid's gaps of these glasses can miss those of real films by about 2 eV either way. Silica's is 9.9 eV against a measured 8.9 (Afanas'ev and Stesmans, 2000), and MgO's barriers on GaN are 2.3 eV for holes and 0.1 for electrons, against a measured 1.2 and 2.8 (Supardan and colleagues, 2019)."], "quench_ps": 13.8, "partly_crystallised": false, "strongest_bragg_peak_of_the_cations": 0.415, "barriers_ev": {"electrons": 1.754, "holes": 1.561}, "r2scan_gap_at_one_k_point_ev": 2.267, "largest_force_left_ev_angstrom": 0.039, "structure_from_learned_potential": {"lattice_angstrom": [[9.228, 5.328, 0.0], [-9.228, 5.328, 0.0], [0.0, 0.0, 45.911]], "sites_fractional": [["Si", 0.999, 0.5002, 0.5962], ["Si", 0.1657, 0.8337, 0.5969], ["Si", 0.9988, 0.0027, 0.5965], ["Si", 0.1709, 0.3336, 0.5972], ["Si", 0.3307, 0.6666, 0.5963], ["Si", 0.3323, 0.1691, 0.5976], ["Si", 0.5011, 0.4997, 0.5973], ["Si", 0.6661, 0.8341, 0.5958], ["Si", 0.4993, 0.0011, 0.5963], ["Si", 0.6681, 0.3351, 0.5973], ["Si", 0.832, 0.6661, 0.5974], ["Si", 0.8331, 0.1702, 0.596], ["C", 0.1653, 0.6664, 0.5826], ["C", 0.3326, 0.0021, 0.5838], ["C", 0.1671, 0.1673, 0.5829], ["C", 0.335, 0.5012, 0.5836], ["C", 0.4983, 0.8334, 0.5831], ["C", 0.5011, 0.3338, 0.5837], ["C", 0.6661, 0.6666, 0.5832], ["C", 0.8318, 0.0023, 0.5828], ["C", 0.6664, 0.1686, 0.5829], ["C", 0.8328, 0.5003, 0.5833], ["C", 0.9985, 0.8341, 0.5838], ["C", 0.0028, 0.3345, 0.5836], ["Si", 0.1663, 0.6665, 0.5418], ["Si", 0.333, 0.0006, 0.5423], ["Si", 0.1669, 0.1667, 0.542], ["Si", 0.3336, 0.5001, 0.5422], ["Si", 0.4995, 0.8332, 0.5419], ["Si", 0.5003, 0.3334, 0.5423], ["Si", 0.6665, 0.6664, 0.5421], ["Si", 0.833, 0.0005, 0.5418], ["Si", 0.6665, 0.1672, 0.5419], ["Si", 0.8331, 0.5001, 0.5421], ["Si", 0.9996, 0.8333, 0.5424], ["Si", 0.0008, 0.3335, 0.5421], ["C", 0.1667, 0.5, 0.5285], ["C", 0.3333, 0.8333, 0.5285], ["C", 0.1667, 1.0, 0.5285], ["C", 0.3333, 0.3333, 0.5285], ["C", 0.5, 0.6667, 0.5285], ["C", 0.5, 0.1667, 0.5285], ["C", 0.6667, 0.5, 0.5285], ["C", 0.8333, 0.8333, 0.5285], ["C", 0.6667, 1.0, 0.5285], ["C", 0.8333, 0.3333, 0.5285], ["C", 0.0, 0.6667, 0.5285], ["C", 0.0, 0.1667, 0.5285], ["Si", 0.1667, 0.5, 0.4872], ["Si", 0.3333, 0.8333, 0.4872], ["Si", 0.1667, 1.0, 0.4872], ["Si", 0.3333, 0.3333, 0.4872], ["Si", 0.5, 0.6667, 0.4872], ["Si", 0.5, 0.1667, 0.4872], ["Si", 0.6667, 0.5, 0.4872], ["Si", 0.8333, 0.8333, 0.4872], ["Si", 0.6667, 1.0, 0.4872], ["Si", 0.8333, 0.3333, 0.4872], ["Si", 0.0, 0.6667, 0.4872], ["Si", 0.0, 0.1667, 0.4872], ["C", 0.1667, 0.6667, 0.4735], ["C", 0.3333, 0.0, 0.4735], ["C", 0.1667, 0.1667, 0.4735], ["C", 0.3333, 0.5, 0.4735], ["C", 0.5, 0.8333, 0.4735], ["C", 0.5, 0.3333, 0.4735], ["C", 0.6667, 0.6667, 0.4735], ["C", 0.8333, 0.0, 0.4735], ["C", 0.6667, 0.1667, 0.4735], ["C", 0.8333, 0.5, 0.4735], ["C", 0.0, 0.8333, 0.4735], ["C", 0.0, 0.3333, 0.4735], ["Si", 0.1667, 0.6667, 0.4324], ["Si", 0.3333, 0.0, 0.4324], ["Si", 0.1667, 0.1667, 0.4324], ["Si", 0.3333, 0.5, 0.4324], ["Si", 0.5, 0.8333, 0.4324], ["Si", 0.5, 0.3333, 0.4324], ["Si", 0.6667, 0.6667, 0.4324], ["Si", 0.8333, 0.0, 0.4324], ["Si", 0.6667, 0.1667, 0.4324], ["Si", 0.8333, 0.5, 0.4324], ["Si", 0.0, 0.8333, 0.4324], ["Si", 0.0, 0.3333, 0.4324], ["C", 1.0, 0.5, 0.4188], ["C", 0.1667, 0.8333, 0.4188], ["C", 0.0, 0.0, 0.4188], ["C", 0.1667, 0.3333, 0.4188], ["C", 0.3333, 0.6667, 0.4188], ["C", 0.3333, 0.1667, 0.4188], ["C", 0.5, 0.5, 0.4188], ["C", 0.6667, 0.8333, 0.4188], ["C", 0.5, 1.0, 0.4188], ["C", 0.6667, 0.3333, 0.4188], ["C", 0.8333, 0.6667, 0.4188], ["C", 0.8333, 0.1667, 0.4188], ["Si", 1.0, 0.5, 0.3775], ["Si", 0.1667, 0.8333, 0.3775], ["Si", 0.0, 0.0, 0.3775], ["Si", 0.1667, 0.3333, 0.3775], ["Si", 0.3333, 0.6667, 0.3775], ["Si", 0.3333, 0.1667, 0.3775], ["Si", 0.5, 0.5, 0.3775], ["Si", 0.6667, 0.8333, 0.3775], ["Si", 0.5, 1.0, 0.3775], ["Si", 0.6667, 0.3333, 0.3775], ["Si", 0.8333, 0.6667, 0.3775], ["Si", 0.8333, 0.1667, 0.3775], ["C", 0.1667, 0.6667, 0.3638], ["C", 0.3333, 0.0, 0.3638], ["C", 0.1667, 0.1667, 0.3638], ["C", 0.3333, 0.5, 0.3638], ["C", 0.5, 0.8333, 0.3638], ["C", 0.5, 0.3333, 0.3638], ["C", 0.6667, 0.6667, 0.3638], ["C", 0.8333, 0.0, 0.3638], ["C", 0.6667, 0.1667, 0.3638], ["C", 0.8333, 0.5, 0.3638], ["C", 0.0, 0.8333, 0.3638], ["C", 0.0, 0.3333, 0.3638], ["H", 0.1667, 0.6667, 0.3405], ["H", 0.3333, 0.0, 0.3405], ["H", 0.1667, 0.1667, 0.3405], ["H", 0.3333, 0.5, 0.3405], ["H", 0.5, 0.8333, 0.3405], ["H", 0.5, 0.3333, 0.3405], ["H", 0.6667, 0.6667, 0.3405], ["H", 0.8333, 0.0, 0.3405], ["H", 0.6667, 0.1667, 0.3405], ["H", 0.8333, 0.5, 0.3405], ["H", 0.0, 0.8333, 0.3405], ["H", 0.0, 0.3333, 0.3405], ["Si", 0.0007, 0.5066, 0.9988], ["Si", 0.1704, 0.8427, 0.9977], ["Si", 0.0053, 0.0014, 0.9977], ["Si", 0.1702, 0.337, 0.9993], ["Si", 0.3348, 0.6706, 0.9987], ["Si", 0.3418, 0.1714, 0.001], ["Si", 0.5015, 0.5042, 0.9994], ["Si", 0.6651, 0.8355, 0.9991], ["Si", 0.5006, 0.0005, 0.9989], ["Si", 0.6725, 0.3414, 0.0015], ["Si", 0.8321, 0.6686, 0.9999], ["Si", 0.837, 0.1702, 0.0071], ["C", 0.1679, 0.672, 0.0121], ["C", 0.3381, 0.0036, 0.0138], ["C", 0.1706, 0.1689, 0.0128], ["C", 0.3348, 0.5035, 0.0134], ["C", 0.5017, 0.8376, 0.0134], ["C", 0.5051, 0.3392, 0.0143], ["C", 0.6671, 0.6708, 0.0135], ["C", 0.8368, 0.0022, 0.0124], ["C", 0.668, 0.1692, 0.0132], ["C", 0.8359, 0.5045, 0.0145], ["C", 0.0005, 0.835, 0.0129], ["C", 0.0031, 0.3386, 0.0131], ["Si", 0.1668, 0.6682, 0.0539], ["Si", 0.3337, 0.9998, 0.0547], ["Si", 0.1677, 0.1667, 0.0543], ["Si", 0.334, 0.5008, 0.0545], ["Si", 0.4996, 0.8336, 0.0545], ["Si", 0.5007, 0.3349, 0.0552], ["Si", 0.6663, 0.6671, 0.0546], ["Si", 0.8341, 0.9994, 0.055], ["Si", 0.666, 0.1667, 0.0555], ["Si", 0.8339, 0.5016, 0.0552], ["Si", 0.0005, 0.8336, 0.0542], ["Si", 0.0013, 0.3351, 0.0553], ["C", 0.1667, 0.5, 0.0684], ["C", 0.3333, 0.8333, 0.0684], ["C", 0.1667, 1.0, 0.0684], ["C", 0.3333, 0.3333, 0.0684], ["C", 0.5, 0.6667, 0.0684], ["C", 0.5, 0.1667, 0.0684], ["C", 0.6667, 0.5, 0.0684], ["C", 0.8333, 0.8333, 0.0684], ["C", 0.6667, 1.0, 0.0684], ["C", 0.8333, 0.3333, 0.0684], ["C", 0.0, 0.6667, 0.0684], ["C", 0.0, 0.1667, 0.0684], ["Si", 0.1667, 0.5, 0.1097], ["Si", 0.3333, 0.8333, 0.1097], ["Si", 0.1667, 1.0, 0.1097], ["Si", 0.3333, 0.3333, 0.1097], ["Si", 0.5, 0.6667, 0.1097], ["Si", 0.5, 0.1667, 0.1097], ["Si", 0.6667, 0.5, 0.1097], ["Si", 0.8333, 0.8333, 0.1097], ["Si", 0.6667, 1.0, 0.1097], ["Si", 0.8333, 0.3333, 0.1097], ["Si", 0.0, 0.6667, 0.1097], ["Si", 0.0, 0.1667, 0.1097], ["C", 0.1667, 0.6667, 0.1234], ["C", 0.3333, 0.0, 0.1234], ["C", 0.1667, 0.1667, 0.1234], ["C", 0.3333, 0.5, 0.1234], ["C", 0.5, 0.8333, 0.1234], ["C", 0.5, 0.3333, 0.1234], ["C", 0.6667, 0.6667, 0.1234], ["C", 0.8333, 0.0, 0.1234], ["C", 0.6667, 0.1667, 0.1234], ["C", 0.8333, 0.5, 0.1234], ["C", 0.0, 0.8333, 0.1234], ["C", 0.0, 0.3333, 0.1234], ["Si", 0.1667, 0.6667, 0.1645], ["Si", 0.3333, 0.0, 0.1645], ["Si", 0.1667, 0.1667, 0.1645], ["Si", 0.3333, 0.5, 0.1645], ["Si", 0.5, 0.8333, 0.1645], ["Si", 0.5, 0.3333, 0.1645], ["Si", 0.6667, 0.6667, 0.1645], ["Si", 0.8333, 0.0, 0.1645], ["Si", 0.6667, 0.1667, 0.1645], ["Si", 0.8333, 0.5, 0.1645], ["Si", 0.0, 0.8333, 0.1645], ["Si", 0.0, 0.3333, 0.1645], ["C", 1.0, 0.5, 0.1781], ["C", 0.1667, 0.8333, 0.1781], ["C", 0.0, 0.0, 0.1781], ["C", 0.1667, 0.3333, 0.1781], ["C", 0.3333, 0.6667, 0.1781], ["C", 0.3333, 0.1667, 0.1781], ["C", 0.5, 0.5, 0.1781], ["C", 0.6667, 0.8333, 0.1781], ["C", 0.5, 1.0, 0.1781], ["C", 0.6667, 0.3333, 0.1781], ["C", 0.8333, 0.6667, 0.1781], ["C", 0.8333, 0.1667, 0.1781], ["Si", 1.0, 0.5, 0.2194], ["Si", 0.1667, 0.8333, 0.2194], ["Si", 0.0, 0.0, 0.2194], ["Si", 0.1667, 0.3333, 0.2194], ["Si", 0.3333, 0.6667, 0.2194], ["Si", 0.3333, 0.1667, 0.2194], ["Si", 0.5, 0.5, 0.2194], ["Si", 0.6667, 0.8333, 0.2194], ["Si", 0.5, 1.0, 0.2194], ["Si", 0.6667, 0.3333, 0.2194], ["Si", 0.8333, 0.6667, 0.2194], ["Si", 0.8333, 0.1667, 0.2194], ["C", 0.1667, 0.6667, 0.2331], ["C", 0.3333, 0.0, 0.2331], ["C", 0.1667, 0.1667, 0.2331], ["C", 0.3333, 0.5, 0.2331], ["C", 0.5, 0.8333, 0.2331], ["C", 0.5, 0.3333, 0.2331], ["C", 0.6667, 0.6667, 0.2331], ["C", 0.8333, 0.0, 0.2331], ["C", 0.6667, 0.1667, 0.2331], ["C", 0.8333, 0.5, 0.2331], ["C", 0.0, 0.8333, 0.2331], ["C", 0.0, 0.3333, 0.2331], ["H", 0.1667, 0.6667, 0.2564], ["H", 0.3333, 0.0, 0.2564], ["H", 0.1667, 0.1667, 0.2564], ["H", 0.3333, 0.5, 0.2564], ["H", 0.5, 0.8333, 0.2564], ["H", 0.5, 0.3333, 0.2564], ["H", 0.6667, 0.6667, 0.2564], ["H", 0.8333, 0.0, 0.2564], ["H", 0.6667, 0.1667, 0.2564], ["H", 0.8333, 0.5, 0.2564], ["H", 0.0, 0.8333, 0.2564], ["H", 0.0, 0.3333, 0.2564], ["O", 0.1494, 0.6767, 0.6847], ["O", 0.0229, 0.9211, 0.7806], ["Sc", 0.6637, 0.0001, 0.6588], ["O", 0.542, 0.2186, 0.9123], ["Sc", 0.2856, 0.4541, 0.8154], ["O", 0.8414, 0.0042, 0.6793], ["O", 0.7645, 0.6813, 0.8518], ["Al", 0.5592, 0.7008, 0.7779], ["O", 0.6783, 0.3395, 0.6337], ["O", 0.4735, 0.9359, 0.8207], ["Sc", 0.674, 0.7856, 0.8719], ["O", 0.6654, 0.0223, 0.7351], ["O", 0.3745, 0.1455, 0.8586], ["O", 0.8865, 0.9394, 0.7313], ["Sc", 0.2761, 0.2408, 0.8793], ["O", 0.1124, 0.7124, 0.7983], ["O", 0.1976, 0.5292, 0.7319], ["Sc", 0.1779, 0.8554, 0.7064], ["O", 0.2041, 0.1358, 0.9177], ["Al", 0.9517, 0.2889, 0.7762], ["Al", 0.0416, 0.0269, 0.7073], ["O", 0.8228, 0.5223, 0.9104], ["O", 0.2219, 0.6152, 0.8401], ["Sc", 0.6515, 0.6877, 0.9376], ["Sc", 0.3605, 0.5006, 0.7228], ["O", 0.7905, 0.78, 0.9064], ["Al", 0.7549, 0.3152, 0.828], ["O", 0.5177, 0.7217, 0.908], ["O", 0.3682, 0.0372, 0.6954], ["Sc", 0.004, 0.1922, 0.6597], ["O", 0.8811, 0.4951, 0.8339], ["O", 0.812, 0.6446, 0.9642], ["O", 0.542, 0.545, 0.7947], ["O", 0.3628, 0.1154, 0.7833], ["Sc", 0.6764, 0.8672, 0.7165], ["O", 0.9773, 0.4989, 0.9641], ["O", 0.3439, 0.6841, 0.964], ["Al", 0.158, 0.6635, 0.6477], ["O", 0.7126, 0.8726, 0.7873], ["O", 0.5492, 0.2565, 0.7377], ["Sc", 0.8624, 0.8353, 0.6591], ["O", 0.8208, 0.6598, 0.633], ["O", 0.6626, 0.8366, 0.964], ["O", 0.8948, 0.3444, 0.7441], ["Sc", 0.6968, 0.0154, 0.8201], ["O", 0.0893, 0.7172, 0.7421], ["Al", 0.2065, 0.8062, 0.8901], ["O", 0.4635, 0.3113, 0.6815], ["O", 0.3172, 0.663, 0.6325], ["Sc", 0.4456, 0.1141, 0.8206], ["O", 0.8331, 0.1845, 0.6322], ["Sc", 0.1857, 0.128, 0.7716], ["Sc", 0.4898, 0.3396, 0.7746], ["Al", 0.1182, 0.9655, 0.938], ["O", 0.5091, 0.0189, 0.9626], ["O", 0.3509, 0.4838, 0.6801], ["O", 0.182, 0.3254, 0.6329], ["Sc", 0.4723, 0.1397, 0.6605], ["O", 0.3893, 0.6823, 0.7907], ["O", 0.5001, 0.4992, 0.9635], ["Al", 0.5021, 0.1203, 0.8809], ["O", 0.9726, 0.3409, 0.68], ["O", 0.6363, 0.1732, 0.8516], ["O", 0.3373, 0.1833, 0.6334], ["Sc", 0.4142, 0.8055, 0.9294], ["O", 0.6137, 0.3322, 0.8097], ["O", 0.3707, 0.4213, 0.9035], ["O", 0.008, 0.9957, 0.9628], ["O", 0.6779, 0.3381, 0.9649], ["Al", 0.3168, 0.3192, 0.6601], ["O", 0.2427, 0.6699, 0.9035], ["Al", 0.8841, 0.9571, 0.7694], ["O", 0.4791, 0.6818, 0.8482], ["Sc", 0.8973, 0.6933, 0.8867], ["O", 0.5324, 0.8356, 0.6832], ["O", 0.3956, 0.9381, 0.8929], ["O", 0.6634, 0.834, 0.6316], ["Sc", 0.4906, 0.6642, 0.6595], ["O", 0.192, 0.0524, 0.7295], ["Al", 0.3902, 0.7515, 0.827], ["O", 0.6758, 0.6785, 0.6801], ["Al", 0.5239, 0.1821, 0.9481], ["O", 0.3724, 0.1864, 0.9652], ["Al", 0.0063, 0.7502, 0.7739], ["O", 0.1543, 0.1866, 0.6841], ["O", 1.0, 0.5034, 0.6324], ["Al", 0.829, 0.3421, 0.6589], ["O", 0.183, 0.877, 0.9632], ["Sc", 0.6981, 0.2087, 0.7246], ["O", 0.3508, 0.3237, 0.7394], ["O", 0.6727, 0.1796, 0.6779], ["Al", 0.3839, 0.1959, 0.717], ["Al", 0.0663, 0.6296, 0.8331], ["O", 0.4978, 0.4934, 0.6334], ["O", 0.1113, 0.4379, 0.7904], ["Sc", 0.1949, 0.6248, 0.7693], ["Sc", 0.7265, 0.567, 0.816], ["O", 0.5072, 0.0082, 0.6319], ["O", 0.7603, 0.9724, 0.8536], ["O", 0.087, 0.7503, 0.8604], ["O", 0.1666, 0.8179, 0.632], ["Sc", 0.0138, 0.4965, 0.7104], ["O", 0.99, 0.1465, 0.7733], ["O", 0.537, 0.6804, 0.7399], ["O", 0.8254, 0.6333, 0.7797], ["O", 0.2954, 0.3002, 0.7968], ["Sc", 0.3284, 0.5656, 0.8812], ["Sc", 0.6702, 0.4996, 0.6658], ["O", 0.8143, 0.2247, 0.8042], ["O", 0.0213, 0.8752, 0.6871], ["O", 0.2335, 0.3707, 0.855], ["O", 0.1693, 0.3383, 0.9644], ["Sc", 0.3156, 0.3261, 0.9417], ["Al", 0.8347, 0.504, 0.9466], ["O", 0.8207, 0.469, 0.6846], ["O", 0.9881, 0.0092, 0.6316], ["O", 0.0858, 0.8424, 0.9098]]}, "structure_after_r2scan": {"lattice_angstrom": [[9.228, 5.328, 0.0], [-9.228, 5.328, 0.0], [0.0, 0.0, 45.911]], "sites_fractional": [["Si", 0.9969, 0.4974, 0.5964], ["Si", 0.1639, 0.8308, 0.5974], ["Si", 0.9969, 0.9999, 0.5967], ["Si", 0.1686, 0.3309, 0.5973], ["Si", 0.3283, 0.6639, 0.5965], ["Si", 0.3303, 0.1665, 0.5975], ["Si", 0.4989, 0.4969, 0.5973], ["Si", 0.6643, 0.8314, 0.5961], ["Si", 0.4977, 0.9983, 0.5965], ["Si", 0.666, 0.3322, 0.5972], ["Si", 0.8299, 0.663, 0.5974], ["Si", 0.831, 0.1674, 0.5961], ["C", 0.1633, 0.6641, 0.5828], ["C", 0.3308, 0.9994, 0.584], ["C", 0.1651, 0.1648, 0.583], ["C", 0.333, 0.499, 0.5837], ["C", 0.4966, 0.8308, 0.5834], ["C", 0.4992, 0.3316, 0.5837], ["C", 0.6644, 0.6644, 0.5833], ["C", 0.8301, 0.9999, 0.583], ["C", 0.6646, 0.1661, 0.583], ["C", 0.8313, 0.4979, 0.5833], ["C", 0.9973, 0.8318, 0.584], ["C", 0.0008, 0.3322, 0.5838], ["Si", 0.1659, 0.6661, 0.542], ["Si", 0.3326, 0.0, 0.5425], ["Si", 0.1665, 0.1662, 0.5421], ["Si", 0.3333, 0.4998, 0.5423], ["Si", 0.4992, 0.8327, 0.5421], ["Si", 0.5001, 0.333, 0.5423], ["Si", 0.6661, 0.666, 0.5422], ["Si", 0.8326, 0.0, 0.542], ["Si", 0.6662, 0.1667, 0.542], ["Si", 0.8328, 0.4997, 0.5421], ["Si", 0.9995, 0.8329, 0.5425], ["Si", 0.0005, 0.3331, 0.5422], ["C", 0.1667, 0.5, 0.5285], ["C", 0.3333, 0.8333, 0.5285], ["C", 0.1667, 1.0, 0.5285], ["C", 0.3333, 0.3333, 0.5285], ["C", 0.5, 0.6667, 0.5285], ["C", 0.5, 0.1667, 0.5285], ["C", 0.6667, 0.5, 0.5285], ["C", 0.8333, 0.8333, 0.5285], ["C", 0.6667, 1.0, 0.5285], ["C", 0.8333, 0.3333, 0.5285], ["C", 0.0, 0.6667, 0.5285], ["C", 0.0, 0.1667, 0.5285], ["Si", 0.1667, 0.5, 0.4872], ["Si", 0.3333, 0.8333, 0.4872], ["Si", 0.1667, 1.0, 0.4872], ["Si", 0.3333, 0.3333, 0.4872], ["Si", 0.5, 0.6667, 0.4872], ["Si", 0.5, 0.1667, 0.4872], ["Si", 0.6667, 0.5, 0.4872], ["Si", 0.8333, 0.8333, 0.4872], ["Si", 0.6667, 1.0, 0.4872], ["Si", 0.8333, 0.3333, 0.4872], ["Si", 0.0, 0.6667, 0.4872], ["Si", 0.0, 0.1667, 0.4872], ["C", 0.1667, 0.6667, 0.4735], ["C", 0.3333, 0.0, 0.4735], ["C", 0.1667, 0.1667, 0.4735], ["C", 0.3333, 0.5, 0.4735], ["C", 0.5, 0.8333, 0.4735], ["C", 0.5, 0.3333, 0.4735], ["C", 0.6667, 0.6667, 0.4735], ["C", 0.8333, 0.0, 0.4735], ["C", 0.6667, 0.1667, 0.4735], ["C", 0.8333, 0.5, 0.4735], ["C", 0.0, 0.8333, 0.4735], ["C", 0.0, 0.3333, 0.4735], ["Si", 0.1667, 0.6667, 0.4324], ["Si", 0.3333, 0.0, 0.4324], ["Si", 0.1667, 0.1667, 0.4324], ["Si", 0.3333, 0.5, 0.4324], ["Si", 0.5, 0.8333, 0.4324], ["Si", 0.5, 0.3333, 0.4324], ["Si", 0.6667, 0.6667, 0.4324], ["Si", 0.8333, 0.0, 0.4324], ["Si", 0.6667, 0.1667, 0.4324], ["Si", 0.8333, 0.5, 0.4324], ["Si", 0.0, 0.8333, 0.4324], ["Si", 0.0, 0.3333, 0.4324], ["C", 1.0, 0.5, 0.4188], ["C", 0.1667, 0.8333, 0.4188], ["C", 0.0, 0.0, 0.4188], ["C", 0.1667, 0.3333, 0.4188], ["C", 0.3333, 0.6667, 0.4188], ["C", 0.3333, 0.1667, 0.4188], ["C", 0.5, 0.5, 0.4188], ["C", 0.6667, 0.8333, 0.4188], ["C", 0.5, 1.0, 0.4188], ["C", 0.6667, 0.3333, 0.4188], ["C", 0.8333, 0.6667, 0.4188], ["C", 0.8333, 0.1667, 0.4188], ["Si", 1.0, 0.5, 0.3775], ["Si", 0.1667, 0.8333, 0.3775], ["Si", 0.0, 0.0, 0.3775], ["Si", 0.1667, 0.3333, 0.3775], ["Si", 0.3333, 0.6667, 0.3775], ["Si", 0.3333, 0.1667, 0.3775], ["Si", 0.5, 0.5, 0.3775], ["Si", 0.6667, 0.8333, 0.3775], ["Si", 0.5, 1.0, 0.3775], ["Si", 0.6667, 0.3333, 0.3775], ["Si", 0.8333, 0.6667, 0.3775], ["Si", 0.8333, 0.1667, 0.3775], ["C", 0.1667, 0.6667, 0.3638], ["C", 0.3333, 0.0, 0.3638], ["C", 0.1667, 0.1667, 0.3638], ["C", 0.3333, 0.5, 0.3638], ["C", 0.5, 0.8333, 0.3638], ["C", 0.5, 0.3333, 0.3638], ["C", 0.6667, 0.6667, 0.3638], ["C", 0.8333, 0.0, 0.3638], ["C", 0.6667, 0.1667, 0.3638], ["C", 0.8333, 0.5, 0.3638], ["C", 0.0, 0.8333, 0.3638], ["C", 0.0, 0.3333, 0.3638], ["H", 0.1667, 0.6667, 0.3405], ["H", 0.3333, 0.0, 0.3405], ["H", 0.1667, 0.1667, 0.3405], ["H", 0.3333, 0.5, 0.3405], ["H", 0.5, 0.8333, 0.3405], ["H", 0.5, 0.3333, 0.3405], ["H", 0.6667, 0.6667, 0.3405], ["H", 0.8333, 0.0, 0.3405], ["H", 0.6667, 0.1667, 0.3405], ["H", 0.8333, 0.5, 0.3405], ["H", 0.0, 0.8333, 0.3405], ["H", 0.0, 0.3333, 0.3405], ["Si", 0.9998, 0.5034, 0.999], ["Si", 0.1691, 0.8393, 0.9982], ["Si", 0.0037, 0.998, 0.9979], ["Si", 0.1695, 0.3338, 0.9993], ["Si", 0.3334, 0.6677, 0.9989], ["Si", 0.3402, 0.1681, 0.0012], ["Si", 0.5002, 0.5009, 0.9993], ["Si", 0.6638, 0.8326, 0.999], ["Si", 0.4997, 0.9977, 0.9993], ["Si", 0.6707, 0.3377, 0.0017], ["Si", 0.8316, 0.6657, 0.0001], ["Si", 0.8361, 0.1679, 0.0069], ["C", 0.1669, 0.6692, 0.0124], ["C", 0.337, 0.001, 0.014], ["C", 0.1693, 0.1659, 0.0129], ["C", 0.334, 0.501, 0.0134], ["C", 0.5008, 0.8348, 0.0135], ["C", 0.5038, 0.3364, 0.0144], ["C", 0.6664, 0.6681, 0.0134], ["C", 0.8355, 0.9998, 0.0124], ["C", 0.6674, 0.1668, 0.0135], ["C", 0.8347, 0.5015, 0.0146], ["C", 0.9994, 0.8322, 0.0132], ["C", 0.0026, 0.3361, 0.0131], ["Si", 0.1664, 0.6675, 0.0539], ["Si", 0.3335, 0.9992, 0.0547], ["Si", 0.1675, 0.1661, 0.0542], ["Si", 0.3338, 0.5003, 0.0543], ["Si", 0.4994, 0.8331, 0.0544], ["Si", 0.5007, 0.3347, 0.055], ["Si", 0.6659, 0.6665, 0.0544], ["Si", 0.8338, 0.9991, 0.0549], ["Si", 0.6659, 0.1662, 0.0556], ["Si", 0.8337, 0.501, 0.0551], ["Si", 0.0002, 0.8329, 0.0542], ["Si", 0.0012, 0.3346, 0.0552], ["C", 0.1667, 0.5, 0.0684], ["C", 0.3333, 0.8333, 0.0684], ["C", 0.1667, 1.0, 0.0684], ["C", 0.3333, 0.3333, 0.0684], ["C", 0.5, 0.6667, 0.0684], ["C", 0.5, 0.1667, 0.0684], ["C", 0.6667, 0.5, 0.0684], ["C", 0.8333, 0.8333, 0.0684], ["C", 0.6667, 1.0, 0.0684], ["C", 0.8333, 0.3333, 0.0684], ["C", 0.0, 0.6667, 0.0684], ["C", 0.0, 0.1667, 0.0684], ["Si", 0.1667, 0.5, 0.1097], ["Si", 0.3333, 0.8333, 0.1097], ["Si", 0.1667, 1.0, 0.1097], ["Si", 0.3333, 0.3333, 0.1097], ["Si", 0.5, 0.6667, 0.1097], ["Si", 0.5, 0.1667, 0.1097], ["Si", 0.6667, 0.5, 0.1097], ["Si", 0.8333, 0.8333, 0.1097], ["Si", 0.6667, 1.0, 0.1097], ["Si", 0.8333, 0.3333, 0.1097], ["Si", 0.0, 0.6667, 0.1097], ["Si", 0.0, 0.1667, 0.1097], ["C", 0.1667, 0.6667, 0.1234], ["C", 0.3333, 0.0, 0.1234], ["C", 0.1667, 0.1667, 0.1234], ["C", 0.3333, 0.5, 0.1234], ["C", 0.5, 0.8333, 0.1234], ["C", 0.5, 0.3333, 0.1234], ["C", 0.6667, 0.6667, 0.1234], ["C", 0.8333, 0.0, 0.1234], ["C", 0.6667, 0.1667, 0.1234], ["C", 0.8333, 0.5, 0.1234], ["C", 0.0, 0.8333, 0.1234], ["C", 0.0, 0.3333, 0.1234], ["Si", 0.1667, 0.6667, 0.1645], ["Si", 0.3333, 0.0, 0.1645], ["Si", 0.1667, 0.1667, 0.1645], ["Si", 0.3333, 0.5, 0.1645], ["Si", 0.5, 0.8333, 0.1645], ["Si", 0.5, 0.3333, 0.1645], ["Si", 0.6667, 0.6667, 0.1645], ["Si", 0.8333, 0.0, 0.1645], ["Si", 0.6667, 0.1667, 0.1645], ["Si", 0.8333, 0.5, 0.1645], ["Si", 0.0, 0.8333, 0.1645], ["Si", 0.0, 0.3333, 0.1645], ["C", 1.0, 0.5, 0.1781], ["C", 0.1667, 0.8333, 0.1781], ["C", 0.0, 0.0, 0.1781], ["C", 0.1667, 0.3333, 0.1781], ["C", 0.3333, 0.6667, 0.1781], ["C", 0.3333, 0.1667, 0.1781], ["C", 0.5, 0.5, 0.1781], ["C", 0.6667, 0.8333, 0.1781], ["C", 0.5, 1.0, 0.1781], ["C", 0.6667, 0.3333, 0.1781], ["C", 0.8333, 0.6667, 0.1781], ["C", 0.8333, 0.1667, 0.1781], ["Si", 1.0, 0.5, 0.2194], ["Si", 0.1667, 0.8333, 0.2194], ["Si", 0.0, 0.0, 0.2194], ["Si", 0.1667, 0.3333, 0.2194], ["Si", 0.3333, 0.6667, 0.2194], ["Si", 0.3333, 0.1667, 0.2194], ["Si", 0.5, 0.5, 0.2194], ["Si", 0.6667, 0.8333, 0.2194], ["Si", 0.5, 1.0, 0.2194], ["Si", 0.6667, 0.3333, 0.2194], ["Si", 0.8333, 0.6667, 0.2194], ["Si", 0.8333, 0.1667, 0.2194], ["C", 0.1667, 0.6667, 0.2331], ["C", 0.3333, 0.0, 0.2331], ["C", 0.1667, 0.1667, 0.2331], ["C", 0.3333, 0.5, 0.2331], ["C", 0.5, 0.8333, 0.2331], ["C", 0.5, 0.3333, 0.2331], ["C", 0.6667, 0.6667, 0.2331], ["C", 0.8333, 0.0, 0.2331], ["C", 0.6667, 0.1667, 0.2331], ["C", 0.8333, 0.5, 0.2331], ["C", 0.0, 0.8333, 0.2331], ["C", 0.0, 0.3333, 0.2331], ["H", 0.1667, 0.6667, 0.2564], ["H", 0.3333, 0.0, 0.2564], ["H", 0.1667, 0.1667, 0.2564], ["H", 0.3333, 0.5, 0.2564], ["H", 0.5, 0.8333, 0.2564], ["H", 0.5, 0.3333, 0.2564], ["H", 0.6667, 0.6667, 0.2564], ["H", 0.8333, 0.0, 0.2564], ["H", 0.6667, 0.1667, 0.2564], ["H", 0.8333, 0.5, 0.2564], ["H", 0.0, 0.8333, 0.2564], ["H", 0.0, 0.3333, 0.2564], ["O", 0.1422, 0.6669, 0.6853], ["O", 0.0197, 0.9201, 0.7821], ["Sc", 0.6605, 0.9937, 0.6592], ["O", 0.532, 0.2099, 0.9123], ["Sc", 0.2328, 0.4226, 0.817], ["O", 0.8406, 0.9979, 0.6802], ["O", 0.76, 0.6662, 0.8523], ["Al", 0.5493, 0.6825, 0.7776], ["O", 0.6746, 0.3341, 0.6337], ["O", 0.4623, 0.9151, 0.8207], ["Sc", 0.6718, 0.7732, 0.872], ["O", 0.6528, 0.0083, 0.7347], ["O", 0.3621, 0.127, 0.859], ["O", 0.8777, 0.9267, 0.7321], ["Sc", 0.2622, 0.2223, 0.8795], ["O", 0.1222, 0.7139, 0.8004], ["O", 0.1829, 0.5127, 0.7328], ["Sc", 0.1723, 0.8483, 0.7067], ["O", 0.1977, 0.1239, 0.9183], ["Al", 0.9283, 0.2746, 0.7754], ["Al", 0.0297, 0.0159, 0.7071], ["O", 0.8143, 0.5118, 0.9112], ["O", 0.2131, 0.5947, 0.8408], ["Sc", 0.655, 0.6815, 0.938], ["Sc", 0.3475, 0.4878, 0.7228], ["O", 0.7926, 0.7748, 0.9065], ["Al", 0.7428, 0.2988, 0.8286], ["O", 0.5165, 0.7067, 0.9088], ["O", 0.3618, 0.0306, 0.6953], ["Sc", 0.0013, 0.1846, 0.6593], ["O", 0.8755, 0.4774, 0.8343], ["O", 0.8115, 0.6396, 0.9645], ["O", 0.5586, 0.5365, 0.7913], ["O", 0.3457, 0.1071, 0.7854], ["Sc", 0.6679, 0.8536, 0.7168], ["O", 0.9756, 0.4939, 0.9643], ["O", 0.3408, 0.6786, 0.9643], ["Al", 0.1533, 0.6581, 0.6481], ["O", 0.7013, 0.8568, 0.7871], ["O", 0.5333, 0.2407, 0.7383], ["Sc", 0.8572, 0.8285, 0.6588], ["O", 0.8171, 0.6543, 0.633], ["O", 0.6594, 0.8306, 0.9638], ["O", 0.8766, 0.3292, 0.743], ["Sc", 0.6853, 0.9979, 0.8201], ["O", 0.1, 0.7246, 0.7441], ["Al", 0.2021, 0.7916, 0.8915], ["O", 0.4587, 0.3053, 0.6817], ["O", 0.3131, 0.6586, 0.6328], ["Sc", 0.4344, 0.0953, 0.8209], ["O", 0.8296, 0.1798, 0.6324], ["Sc", 0.1771, 0.1283, 0.7711], ["Sc", 0.4808, 0.3291, 0.7753], ["Al", 0.1124, 0.9544, 0.9385], ["O", 0.5095, 0.0159, 0.9631], ["O", 0.3444, 0.4765, 0.68], ["O", 0.1786, 0.3211, 0.6331], ["Sc", 0.4665, 0.1331, 0.6603], ["O", 0.3762, 0.6521, 0.7919], ["O", 0.4982, 0.4938, 0.9635], ["Al", 0.4919, 0.1074, 0.8814], ["O", 0.9656, 0.3306, 0.6799], ["O", 0.6252, 0.1567, 0.8523], ["O", 0.3342, 0.1796, 0.6334], ["Sc", 0.4172, 0.7963, 0.9297], ["O", 0.6028, 0.3171, 0.8106], ["O", 0.3669, 0.4059, 0.9026], ["O", 0.0034, 0.9873, 0.9631], ["O", 0.6751, 0.3324, 0.965], ["Al", 0.3132, 0.3136, 0.6598], ["O", 0.242, 0.6577, 0.9045], ["Al", 0.8759, 0.9463, 0.7701], ["O", 0.4743, 0.6712, 0.8497], ["Sc", 0.8936, 0.6813, 0.8868], ["O", 0.5282, 0.8284, 0.6831], ["O", 0.3908, 0.9264, 0.8944], ["O", 0.6612, 0.8299, 0.632], ["Sc", 0.4847, 0.6571, 0.6593], ["O", 0.1816, 0.0432, 0.7294], ["Al", 0.382, 0.7308, 0.8271], ["O", 0.6708, 0.6722, 0.6801], ["Al", 0.5208, 0.1761, 0.9481], ["O", 0.3709, 0.1816, 0.9655], ["Al", 0.0181, 0.7561, 0.776], ["O", 0.1503, 0.1784, 0.6841], ["O", 0.9963, 0.4987, 0.6327], ["Al", 0.8235, 0.334, 0.6584], ["O", 0.1805, 0.8718, 0.9638], ["Sc", 0.6803, 0.1927, 0.7241], ["O", 0.3389, 0.3116, 0.7393], ["O", 0.6662, 0.172, 0.6778], ["Al", 0.3722, 0.1867, 0.7167], ["Al", 0.06, 0.6144, 0.8334], ["O", 0.4943, 0.4886, 0.6335], ["O", 0.0786, 0.4282, 0.791], ["Sc", 0.1883, 0.6171, 0.7693], ["Sc", 0.7276, 0.5554, 0.8155], ["O", 0.505, 0.0033, 0.6322], ["O", 0.758, 0.9589, 0.853], ["O", 0.0824, 0.731, 0.8618], ["O", 0.1634, 0.8131, 0.6324], ["Sc", 0.0022, 0.4813, 0.7098], ["O", 0.9759, 0.1377, 0.7737], ["O", 0.5225, 0.6682, 0.7397], ["O", 0.8423, 0.6271, 0.7815], ["O", 0.2876, 0.306, 0.7953], ["Sc", 0.3228, 0.5509, 0.8818], ["Sc", 0.666, 0.4936, 0.6654], ["O", 0.7934, 0.2052, 0.8037], ["O", 0.0122, 0.8645, 0.6874], ["O", 0.2083, 0.3474, 0.8569], ["O", 0.1694, 0.3311, 0.9644], ["Sc", 0.315, 0.3181, 0.9415], ["Al", 0.8319, 0.4972, 0.9472], ["O", 0.8148, 0.4602, 0.6843], ["O", 0.9847, 0.0045, 0.6318], ["O", 0.0817, 0.8294, 0.9108]]}, "definitions": "The barrier for holes is the channel's valence edge less the insulator's, and that for electrons is the insulator's conduction edge less the channel's. By our own rule, the glass's valence edge passes over one filled level for every 20 anions, which in oxides usually puts it 0.2 to 0.7 eV under the highest, and with nitrogen can put it further. Its conduction edge passes over up to as many empty levels that are spread over fewer than ten atoms.", "run_times": ["r²SCAN and HSE06 on the channel's crystal (8 atoms): 8 s on 16 vCPUs (Intel Xeon).", "melt, quench and vibrations of the glass with PET-MAD, 6 runs (115 atoms): 2,468 to 2,528 s each on 4 vCPUs (AMD EPYC).", "r²SCAN relaxation of the glass in the DFT code, 6 runs (115 atoms): 87 to 407 s each on 16 vCPUs (AMD EPYC, Intel Xeon).", "levels of the glass in the DFT code, once with HSE06 and twice with dielectric-dependent PBE0, 6 runs (115 atoms): 326 to 812 s each on 16 vCPUs (AMD EPYC, Intel Xeon).", "melt and quench of the insulator on the channel with PET-MAD, 10 runs (285 atoms): 1,227 to 1,672 s each on 16 vCPUs (AMD EPYC).", "r²SCAN relaxation of the stack in the DFT code, 10 runs (381 atoms): 193 to 464 s each on 16 vCPUs (AMD EPYC, Intel Xeon)."]}